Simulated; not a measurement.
{"material": "amorphous Si₅₃H₄₇ at 1.778 g/cm³", "family": "covalent amorphous films", "design": {"base": "Si", "second": "H", "second_percent": 47, "third": null, "third_percent": 0, "fourth": null, "fourth_percent": 0, "packing": 87}, "nominal_atomic_percent": {"H": 47.0, "Si": 53.0}, "method": "Learned potentials (NEPs) cooled 6 melts of about 149 atoms (starting temperature 2100 to 2300 K) at 5 to 320 K/ps, at the design's density. Of several coolings of each, the amorphous one of lowest energy was annealed by the learned potential PET-MAD. The amorphous ones were 6 from NEP89. r²SCAN+rVV10 then relaxed each glass's atoms at 0 K. Springs hindered gas molecules from forming while it was hot, and where there is Si they also hinder any O from bonding to C or H. The density is an input. So fast a quench leaves far more dangling bonds than a real film has, and the composition may really crystallise or unmix. VASP then calculated the cells in r²SCAN+rVV10 at one k-point, without spin. A cell counts as relaxed if no force is over 0.15 eV/Å. A learned potential proposes how the ions follow a strain or a field, and directions in which it slides are pinned. That can leave one cell's modulus a fifth too high. The moduli are Voigt's averages, an upper bound. Neighbours are counted within 0.4 Å of the sum of their covalent radii but not across four-membered rings, and their means are over the atoms other than hydrogen. The mean bond length averages each kind of bond's median, and leaves out bonds to hydrogen. The formation energy is from the elements' crystals and molecules, whose runs had their own cutoff and k-meshes, with no correction. The electrons' responses are plain r²SCAN's. The spectrum is of independent electrons on a finer mesh, with the empty bands raised by HSE06's shift. The index is at 633 nm, from ε∞ in a finite field, with that spectrum's dispersion. A defect's absorption can pull a cell's index below √ε∞.", "check_against_measurements": {"summary": "Against measurements on deposited films, at their measured densities, this method's mean error, and its root-mean-square error in a change, were: Young's modulus 15% high and 31% (9 cases, and 4 with no value); index 31% high and 76% (10 cases, and 7 with no value); dielectric constant κ 4% low and 23% (13 cases, and 1 with no value). Over amorphous materials of all sorts, they were 1% high and 2% for 50 bond lengths, and 1% high and 13% for 53 coordination numbers. The index did no better than predicting no change. No formation energy or thermal conductivity was compared.", "properties": {"Young's modulus": {"bar": "missed, with an error in a change of 31%, against a bar of 22% and 143% for predicting no change", "least_change_taken_as_resolved": "37%"}, "dielectric constant κ": {"bar": "missed, with an error in a change of 23%, against a bar of 15% and 40% for predicting no change", "least_change_taken_as_resolved": "27%"}, "mean bond length": {"bar": "missed, with an error in a change of 2.7% among films, against a bar of 2% and 22% for predicting no change", "least_change_taken_as_resolved": "4%"}, "mean coordination number": {"bar": "missed, with an error in a change of 13% (15% among films), against a bar of 10% and 69% for predicting no change", "least_change_taken_as_resolved": "17%"}}, "failed": {"refractive index": "an error in a change of 76%, against a bar of 3.5% and 18% for predicting no change"}}, "density_g_per_cm3": {"mean": 1.778, "standard_error": 0.0, "cells": 6}, "youngs_modulus_gpa": {"mean": 48.873, "standard_error": 1.739, "cells": 6}, "refractive_index": {"mean": 2.907, "standard_error": 0.019, "cells": 4}, "static_dielectric_constant": {"mean": 8.285, "standard_error": 0.064, "cells": 4}, "mean_coordination": {"mean": 3.994, "standard_error": 0.005, "cells": 6}, "mean_bond_length_angstrom": {"mean": 2.339, "standard_error": 0.003, "cells": 6}, "formation_energy_ev_per_atom": {"mean": 0.16, "standard_error": 0.006, "cells": 6}, "pressure_gpa": {"mean": 1.468, "standard_error": 0.273, "cells": 6}, "reuss_lower_bound_on_youngs_modulus_gpa": 45.54, "neighbours": {"H": {"Si": {"number": 1.012, "median_distance_angstrom": 1.49}}, "Si": {"H": {"number": 0.897, "median_distance_angstrom": 1.49}, "Si": {"number": 3.097, "median_distance_angstrom": 2.339}}}, "notes_on_the_results": {"remarks": ["HSE06's highest filled and lowest empty levels at Γ, which may be a defect's, lie 2.27, 1.74, 1.24, 1.22 eV apart in the cells. It puts the six levels on each side of the gap 0.48 eV further apart, on average, than r²SCAN does.", "The cells' own indices are 2.862, 2.937, 2.890, 2.938.", "These cells' mean spectrum absorbs at the index's wavelength (α is about 8,000 cm⁻¹), so that figure is the real part."]}, "run_times": ["melt and quenches on learned NEPs in LAMMPS, and an anneal on PET-MAD-S 1.6, 6 runs (149 atoms): 4,325 to 11,010 s each on 4 vCPUs (AMD EPYC, Intel Xeon).", "r²SCAN+rVV10 relaxation in VASP, 6 runs (149 atoms): 244 to 757 s each on 16 vCPUs (AMD EPYC, Intel Xeon).", "r²SCAN response to a field in VASP, 4 runs (149 atoms): 1,139 to 1,636 s each on 16 vCPUs (AMD EPYC).", "r²SCAN+rVV10 force constants in VASP, 4 runs (149 atoms): 489 to 907 s each on 16 vCPUs (AMD EPYC).", "r²SCAN+rVV10 elastic constants in VASP, 6 runs (149 atoms): 583 to 928 s each on 16 vCPUs (AMD EPYC, Intel Xeon).", "HSE06 levels in VASP, 4 runs (149 atoms): 64 to 101 s each on 16 vCPUs (AMD EPYC, Intel Xeon).", "r²SCAN optical spectrum in VASP, 4 runs (149 atoms): 318 to 424 s each on 16 vCPUs (AMD EPYC, Intel Xeon)."]}